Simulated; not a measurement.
{"formula": "Tl3TaSe4", "space_group": "I-43m", "property": "relaxed structure and formation energy", "method": {"name": "r²SCAN+rVV10", "program": "our DFT code", "known_error": "On compounds with a large volume per atom in our tests, it missed measured formation enthalpies by 0.06 eV per atom and volumes by 1.7% on average. Its competing phases and elements may have used one too. Put on one zero, their energies agreed within 0.13 meV per atom in nine of ten, but about one magnetic run in fifty ended in another state."}, "notes": ["A learned potential took the relaxation's first steps, and DFT finished it. No distortion of lower symmetry was looked for, except any that an order of spins or orbitals brings, so the crystal may be unstable against one.", "The values with spin–orbit coupling rest on a further run, with no atom moved. All the others leave it out. In our tests on six compounds, our DFT code and VASP differed by 0.01 eV per atom on average in the coupling's effect on the formation energy.", "The hull is built from a list of measured and predicted phases of these elements, in the same method. Most of those were relaxed by a learned potential and then loosely by DFT, which in a few left the potential's cell as it was.", "In our tests the cohesive energies of 22 transition metals missed by 0.4 eV per atom on average, and a compound carries its elements' errors in proportion.", "Without spin–orbit coupling, which lowers free atoms of Tl, Pb, Bi and Po, the cohesive energy is too high.", "The formation energy is relative to hcp Tl, bcc Ta and trigonal Se.", "Our list of phases has no other structure of this formula, so none was compared.", "The gap in r²SCAN+rVV10 is typically 20 to 30% too narrow, by our tests.", "With spin–orbit coupling a gap in r²SCAN+rVV10 is usually too narrow, so it needn't be nearer the real one than the gap without."], "structure": {"cell": {"a": 7.873}, "sites": [["Tl", "6b", 0, 0.5, 0.5], ["Ta", "2a", 0, 0, 0], ["Se", "8c", 0.176, 0.176, 0.176]], "relaxed_in": "r²SCAN+rVV10", "before_relaxation": {"source": "a calculated one from the Materials Project", "space_group": "I-43m", "cell": {"a": 7.967}, "sites": [["Tl", "6b", 0, 0.5, 0.5], ["Ta", "2a", 0, 0, 0], ["Se", "8c", 0.1742, 0.1742, 0.1742]]}}, "values": {"formation_energy_eV_per_atom": -0.676, "energy_above_hull_meV_per_atom": 0, "cohesive_energy_eV_per_atom": 3.95, "band_gap_eV": 2.42, "gap_is_direct": true, "least_direct_gap_eV": 2.42, "density_g_per_cm3": 7.55, "volume_Å3_per_atom": 30.5, "magnetic_order": "none", "formation_energy_with_spin_orbit_eV_per_atom": -0.623, "band_gap_with_spin_orbit_eV": 2.0, "least_direct_gap_with_spin_orbit_eV": 2.1, "dimensions_of_bonding": 3, "is_polar": false, "nearest_neighbours_Å": {"Ta–Se": 2.4, "Tl–Se": 3.22}, "neighbours": {"Tl": "4 Se at 3.22 Å [TlSe₄, with angles of 75 and 129°]", "Ta": "4 Se at 2.40 Å [TaSe₄ tetrahedron]", "Se": "1 Ta at 2.40 Å and 3 Tl at 3.22 Å"}, "shortest_distances_of_other_pairs_Å": {"Tl–Tl": 3.94, "Tl–Ta": 3.94}, "lowest_mixture_of_other_formulas": [{"formula": "TlTaSe3", "space_group": "Pnma", "share_of_atoms": 0.625, "formation_energy_eV_per_atom": -0.764, "structure_is_from": "the Materials Project"}, {"formula": "Tl2Se", "space_group": "P3", "share_of_atoms": 0.375, "formation_energy_eV_per_atom": -0.424, "structure_is_by_analogy": true}], "energy_above_that_mixture_meV_per_atom": -40}, "notes_on_the_results": {"notes": ["Through its 4 Se, Tl shares edges with 2 Ta, and corners with 8 Tl (Tl–Se–Tl 120°). Through its 4 Se, Ta shares edges with 6 Tl.", "The relaxed crystal is itself among the listed phases, one from the Materials Project, and the Materials Project or the COD lists a sample in its space group.", "No moments survive from a start with parallel spins.", "The band gap is direct, at N."]}, "run_times": {"relaxation_and_ground_state": ["Our DFT code, r²SCAN+rVV10 single point, 2 runs (8 atoms): 4 s (3×3×3 k-mesh) and 8 s (32 k-points, spin-polarised) on 4 vCPUs (Intel Xeon 6975P-C).", "Our DFT code, r²SCAN+rVV10 relaxation, 2 runs (8 atoms): 11 s (6×6×6 k-mesh, 2 steps) and 17 s (32 k-points, 5 steps) on 4 vCPUs (Intel Xeon).", "Our DFT code, r²SCAN+rVV10 single point with band energies, 2 runs (8 atoms, 32 k-points): 8 s (bands at 19 k-points) and 9 s (bands at 7 k-points) on 4 vCPUs.", "Our DFT code, r²SCAN+rVV10+SOC single point with band energies, 2 runs (8 atoms, 3×3×3 k-mesh): 11 s (bands at 8 k-points) and 12 s (with a search for the band edges over many further k-points) on 4 vCPUs (AMD EPYC 9R45).", "Together these used 5.3 vCPU-minutes."]}}